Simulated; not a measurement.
{"material": "amorphous SiO₂/largely crystalline HfO₂ with an oxide layer of 50% Cs and 50% Tl", "family": "dipole layers between amorphous silica and largely crystalline hafnia", "design": {"dopant": "Tl", "codopant": "Cs", "share": 50}, "added_cations_1e14_per_cm2": {"Cs": 3.63, "Tl": 3.63}, "method": "Learned potentials made this structure. NEP89 quenched the two films, and PET-MAD relaxed them, and then, with every mass set to 25 u, melted the middle of the stack at 5000 K, held it at 3200 K for 4.5 ps, cooled it to 1400 K in 9 ps and then to 100 K, and relaxed it. r²SCAN at 500 eV (PAW, Γ point, dipole correction) then relaxed it for up to 12 steps, towards 0.12 eV/Å. Atoms tagged 0 stayed where the potentials put them, and those tagged 2 moved as one body. The undoped stacks' and crystalline oxides' values were calculated beforehand in the DFT code, with the same PAW files. A threshold shift is the vacuum step of a blank, which is the same stack with a layer of HfO₂, less this stack's.", "check_against_measurements": "This method missed its check: for six elements, differences between mean shifts were 0.32 V off, where 0.25 was allowed and predicting no change gives 0.44. That supports a large change's direction, and not its size. The other quantities are unchecked. No measured shift was compared for Cs. No measured shift was compared for Tl.", "limits": "There is no silicon channel, gate metal or fixed charge, and the layer was put at the interface by hand. The potentials have no explicit long-range electrostatics. PET-MAD's energies favour large dipoles more than r²SCAN's do, so it probably exaggerates differences between layers. The slab's free faces can set its gap. The melt's height is fixed by an assumed volume for each oxide, which the added thickness mostly repeats.", "note": "This is one small glass. Its step scatters from glass to glass by 0.6 to 1.2 V, depending on the layer, so only the mean of many is a prediction. A state's shares are as the DFT code divides it among the atoms, and another division would give other shares.", "zero_of_the_shifts": "The blank only adds HfO₂ to HfO₂, which should shift nothing, yet its vacuum step lies 0.26 ± 0.05 V from that of the stack with no layer, for an unknown cause. So the zero of these shifts is unsure by about that much, and those from the blank were mostly more negative than the measured ones.", "threshold_shift_of_all_cells_V": {"mean": -1.722, "standard_error": 0.103, "cells": 122, "mean_from_the_stack_with_no_layer": -1.457}, "r2SCAN": {"vacuum_step_hafnia_less_silica_eV": 0.988, "slab_gap_eV": 2.851, "highest_filled_state_shares": {"O": 0.69, "Si": 0.0, "Hf": 0.04, "Tl": 0.26, "Cs": 0.01}, "lowest_empty_state_shares": {"O": 0.65, "Si": 0.33, "Hf": 0.0, "Tl": 0.01, "Cs": 0.01}, "threshold_shift_V": -2.665, "largest_force_left_eV_per_angstrom": 0.124, "dopants": {"Cs": {"effective_coordination_number": 5.02, "oxygen_bond_angstrom": 3.09, "share_of_its_oxygens_on_Si": 0.6, "share_of_its_oxygens_on_Hf": 0.4}, "Tl": {"effective_coordination_number": 3.06, "oxygen_bond_angstrom": 2.541, "share_of_its_oxygens_on_Si": 0.08, "share_of_its_oxygens_on_Hf": 0.92}}, "Si_O_Si_bridges": 47, "oxygens_on_one_Si": 2, "O_O_bonds": 0}, "structure_from_the_learned_potentials": {"cell_angstrom": [10.5, 10.5, 30.0], "elements": "O O O O Si O O Si Si Si O O Si O O O O Si Si O O O O O Si Si O Si O O O O O Si Si Si O Si Si Si Si O O O O O O Si O O O O O O O O O O Si Si Si O O Si O O Si O O O Si O O O Hf O O Hf O O O Hf O O Hf O Hf Hf O O O O Hf Hf Hf O O O Hf Hf O O O O O O O Hf Hf Hf Hf O O Hf Hf O O O O Hf O O Hf Hf O Hf O Hf O O O Hf O O O O O O Hf O O O O O Tl Cs Cs Tl Tl O O Cs Tl Cs O O", "tags": "010010111110011101101110100110101000000001110010011010100001000001101110212112121222212221121112211222222211111112221111121121121212121222221211111111111111", "positions_angstrom": [[6.782, 2.084, 7.559], [9.38, 8.524, 10.633], [2.41, 1.189, 8.356], [6.141, 0.869, 5.32], [1.168, 6.561, 12.206], [6.708, 7.78, 6.588], [6.018, 9.867, 12.167], [10.452, 0.941, 11.565], [10.362, 5.391, 9.835], [6.523, 8.402, 12.065], [2.534, 3.633, 11.78], [4.824, 8.987, 5.44], [7.979, 6.825, 7.006], [5.021, 2.944, 11.736], [5.453, 7.319, 12.702], [0.96, 6.382, 10.586], [10.348, 5.186, 8.241], [2.473, 0.371, 9.75], [8.356, 7.447, 9.932], [9.706, 1.882, 7.962], [1.376, 0.644, 10.905], [8.045, 8.26, 12.874], [8.901, 5.945, 10.32], [5.014, 4.557, 7.756], [4.766, 2.098, 10.336], [10.426, 5.354, 6.626], [1.465, 5.712, 6.174], [0.922, 3.726, 11.909], [2.249, 9.323, 9.334], [2.702, 5.34, 8.452], [0.169, 3.933, 10.488], [10.083, 3.88, 6.069], [0.218, 2.325, 12.44], [9.359, 0.531, 8.796], [7.016, 2.098, 5.946], [4.957, 0.007, 6.048], [5.346, 5.989, 5.498], [6.513, 0.741, 8.416], [1.21, 9.049, 8.08], [5.143, 7.518, 6.108], [9.977, 2.309, 6.415], [6.9, 7.744, 10.559], [9.962, 10.244, 12.563], [0.691, 5.077, 12.819], [9.336, 6.486, 6.13], [7.905, 10.429, 8.435], [3.8, 0.81, 10.539], [2.366, 6.455, 7.325], [0.948, 1.643, 6.08], [4.379, 5.39, 10.603], [6.13, 1.398, 9.843], [7.331, 5.355, 7.195], [0.175, 7.712, 12.797], [8.602, 1.874, 5.606], [4.027, 3.234, 9.456], [1.222, 7.476, 7.87], [6.362, 3.542, 5.546], [3.753, 7.246, 6.971], [2.174, 0.802, 6.76], [4.132, 6.679, 13.436], [5.979, 4.816, 6.476], [10.334, 9.829, 8.355], [5.356, 10.391, 7.645], [4.13, 4.898, 9.073], [1.809, 9.721, 6.732], [2.693, 6.956, 12.584], [4.045, 4.273, 11.816], [3.577, 0.885, 5.94], [9.388, 1.02, 10.354], [4.311, 5.03, 13.21], [9.484, 8.689, 12.252], [8.545, 7.534, 8.326], [7.624, 5.613, 22.854], [9.325, 1.745, 21.04], [2.372, 6.732, 23.151], [2.352, 7.011, 21.047], [0.84, 4.48, 18.953], [9.374, 1.481, 23.152], [0.724, 6.961, 19.015], [7.622, 8.139, 22.662], [7.986, 1.811, 18.767], [4.122, 4.149, 24.251], [4.114, 2.892, 22.668], [5.873, 8.105, 24.614], [2.372, 1.484, 23.152], [9.166, 5.068, 17.281], [5.874, 6.731, 23.146], [4.122, 9.398, 24.249], [2.375, 5.298, 24.681], [0.527, 1.756, 19.013], [9.381, 9.51, 20.958], [0.619, 8.139, 22.665], [7.662, 8.345, 20.417], [2.215, 0.569, 18.967], [4.113, 2.93, 20.526], [5.876, 5.297, 24.674], [0.62, 2.89, 22.67], [5.842, 9.371, 20.225], [8.18, 3.269, 17.195], [5.874, 1.481, 23.151], [9.373, 2.854, 24.622], [2.37, 8.105, 24.62], [5.872, 0.045, 24.677], [2.374, 0.047, 24.678], [4.122, 0.366, 22.858], [7.622, 2.889, 22.666], [5.826, 4.269, 20.958], [9.517, 5.735, 19.174], [7.484, 2.971, 20.496], [0.628, 3.098, 20.535], [4.232, 8.326, 20.592], [7.595, 6.743, 19.078], [9.695, 2.356, 16.255], [0.622, 9.394, 24.249], [7.623, 9.394, 24.247], [9.374, 0.044, 24.679], [7.062, 4.16, 18.786], [2.626, 9.451, 20.177], [5.896, 6.963, 21.057], [9.383, 0.381, 19.461], [9.452, 7.004, 20.915], [7.623, 0.364, 22.86], [2.433, 5.649, 19.524], [5.813, 5.597, 19.511], [9.372, 8.102, 24.617], [0.626, 8.373, 20.498], [2.394, 4.239, 20.919], [7.624, 4.147, 24.247], [5.882, 1.764, 20.987], [9.372, 5.296, 24.676], [2.42, 0.14, 17.061], [0.623, 4.146, 24.253], [2.294, 1.72, 21.002], [5.872, 2.857, 24.619], [4.153, 6.995, 19.058], [0.623, 0.363, 22.859], [0.625, 5.611, 22.86], [2.372, 2.856, 24.624], [9.375, 6.73, 23.147], [4.114, 8.141, 22.664], [8.075, 9.499, 18.782], [4.122, 5.615, 22.859], [3.893, 1.701, 18.964], [9.277, 4.21, 20.45], [0.095, 0.188, 16.017], [3.53, 10.167, 13.405], [7.659, 2.708, 13.272], [0.734, 4.143, 16.3], [5.969, 0.125, 18.09], [6.88, 3.404, 15.85], [4.034, 7.18, 14.918], [7.145, 7.039, 15.902], [2.412, 8.099, 16.755], [4.188, 2.948, 16.328], [4.089, 4.479, 19.001], [0.465, 9.719, 18.95]]}, "structure_after_r2SCAN": {"cell_angstrom": [10.5, 10.5, 30.0], "elements": "O O O O Si O O Si Si Si O O Si O O O O Si Si O O O O O Si Si O Si O O O O O Si Si Si O Si Si Si Si O O O O O O Si O O O O O O O O O O Si Si Si O O Si O O Si O O O Si O O O Hf O O Hf O O O Hf O O Hf O Hf Hf O O O O Hf Hf Hf O O O Hf Hf O O O O O O O Hf Hf Hf Hf O O Hf Hf O O O O Hf O O Hf Hf O Hf O Hf O O O Hf O O O O O O Hf O O O O O Tl Cs Cs Tl Tl O O Cs Tl Cs O O", "tags": "010010111110011101101110100110101000000001110010011010100001000001101110212112121222212221121112211222222211111112221111121121121212121222221211111111111111", "positions_angstrom": [[6.782, 2.084, 7.559], [9.367, 8.517, 10.614], [2.41, 1.189, 8.356], [6.141, 0.869, 5.32], [1.142, 6.57, 12.167], [6.708, 7.78, 6.588], [5.986, 9.858, 12.11], [10.454, 0.941, 11.561], [10.337, 5.38, 9.836], [6.484, 8.389, 12.018], [2.526, 3.629, 11.76], [4.824, 8.987, 5.44], [7.979, 6.825, 7.006], [5.006, 2.958, 11.719], [5.42, 7.316, 12.656], [0.92, 6.397, 10.547], [10.348, 5.186, 8.241], [2.475, 0.366, 9.758], [8.345, 7.436, 9.932], [9.706, 1.882, 7.962], [1.362, 0.62, 10.888], [8.004, 8.276, 12.82], [8.87, 5.926, 10.298], [5.014, 4.557, 7.756], [4.749, 2.108, 10.334], [10.426, 5.354, 6.626], [1.465, 5.712, 6.174], [0.912, 3.728, 11.902], [2.266, 9.322, 9.313], [2.702, 5.34, 8.452], [0.174, 3.927, 10.469], [10.083, 3.88, 6.069], [0.216, 2.324, 12.422], [9.359, 0.531, 8.796], [7.016, 2.098, 5.946], [4.957, 0.007, 6.048], [5.346, 5.989, 5.498], [6.513, 0.741, 8.416], [1.21, 9.049, 8.08], [5.143, 7.518, 6.108], [9.977, 2.309, 6.415], [6.876, 7.737, 10.514], [9.941, 10.239, 12.538], [0.691, 5.092, 12.782], [9.336, 6.486, 6.13], [7.905, 10.429, 8.435], [3.798, 0.811, 10.534], [2.366, 6.455, 7.325], [0.948, 1.643, 6.08], [4.381, 5.383, 10.592], [6.117, 1.408, 9.832], [7.331, 5.355, 7.195], [0.142, 7.706, 12.772], [8.602, 1.874, 5.606], [4.022, 3.227, 9.422], [1.222, 7.476, 7.87], [6.362, 3.542, 5.546], [3.753, 7.246, 6.971], [2.174, 0.802, 6.76], [4.075, 6.712, 13.378], [5.979, 4.816, 6.476], [10.334, 9.829, 8.355], [5.356, 10.391, 7.645], [4.13, 4.898, 9.073], [1.809, 9.721, 6.732], [2.67, 6.979, 12.482], [4.034, 4.28, 11.823], [3.577, 0.885, 5.94], [9.386, 1.022, 10.346], [4.257, 5.064, 13.2], [9.459, 8.686, 12.235], [8.545, 7.534, 8.326], [6.67, 5.097, 22.464], [8.378, 1.228, 20.65], [1.418, 6.216, 22.761], [1.391, 6.503, 20.651], [-0.127, 3.955, 18.573], [8.42, 0.965, 22.762], [-0.234, 6.446, 18.604], [6.667, 7.624, 22.272], [7.041, 1.261, 18.401], [3.168, 3.633, 23.861], [3.16, 2.376, 22.278], [4.918, 7.589, 24.224], [1.417, 0.968, 22.762], [8.17, 4.532, 16.897], [4.92, 6.215, 22.756], [3.167, 8.882, 23.859], [1.42, 4.782, 24.291], [-0.412, 1.23, 18.628], [8.429, 8.987, 20.586], [-0.335, 7.623, 22.275], [6.706, 7.82, 20.04], [1.288, 0.068, 18.639], [3.164, 2.439, 20.151], [4.921, 4.781, 24.284], [-0.334, 2.374, 22.28], [4.894, 8.862, 19.831], [7.236, 2.659, 16.846], [4.919, 0.966, 22.761], [8.419, 2.338, 24.232], [1.416, 7.59, 24.23], [4.918, -0.47, 24.287], [1.419, -0.468, 24.288], [3.168, -0.149, 22.468], [6.668, 2.373, 22.276], [4.887, 3.769, 20.568], [8.567, 5.204, 18.791], [6.517, 2.449, 20.119], [-0.339, 2.572, 20.154], [3.293, 7.808, 20.215], [6.649, 6.21, 18.702], [8.847, 1.834, 15.962], [-0.332, 8.878, 23.859], [6.669, 8.878, 23.857], [8.419, -0.472, 24.289], [6.051, 3.595, 18.359], [1.693, 8.945, 19.808], [4.942, 6.451, 20.657], [8.44, -0.159, 19.095], [8.508, 6.482, 20.512], [6.669, -0.152, 22.47], [1.465, 5.137, 19.152], [4.865, 5.084, 19.114], [8.417, 7.587, 24.227], [-0.325, 7.84, 20.11], [1.424, 3.73, 20.537], [6.67, 3.632, 23.857], [4.922, 1.25, 20.581], [8.417, 4.781, 24.286], [1.545, -0.391, 16.713], [-0.331, 3.63, 23.864], [1.347, 1.204, 20.597], [4.917, 2.341, 24.229], [3.19, 6.494, 18.659], [-0.331, -0.153, 22.469], [-0.33, 5.096, 22.47], [1.417, 2.34, 24.234], [8.42, 6.214, 22.757], [3.16, 7.626, 22.274], [7.15, 8.951, 18.388], [3.167, 5.099, 22.469], [2.952, 1.221, 18.571], [8.303, 3.685, 20.048], [-0.726, -0.365, 15.805], [3.638, 10.188, 13.803], [7.376, 1.726, 13.199], [-0.244, 3.708, 15.966], [4.973, -0.316, 17.748], [5.954, 2.403, 15.506], [3.921, 7.261, 14.834], [6.877, 7.174, 15.865], [1.754, 7.629, 16.396], [3.297, 2.776, 16.062], [3.126, 3.98, 18.639], [-0.467, 9.204, 18.566]]}, "run_times": ["melt and quench of 2 cells with the learned potential PET-MAD, 64 runs (156 atoms): 1,880 to 4,487 s each on 4 vCPUs (AMD EPYC, Intel Xeon).", "r²SCAN relaxation, 124 runs (156 atoms): 123 to 1,184 s each on 16 vCPUs (AMD EPYC, Intel Xeon).", "HSE06 single point, 4 runs (156 atoms): 455 to 1,571 s each on 16 vCPUs (AMD EPYC, Intel Xeon)."]}